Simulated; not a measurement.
{"formula": "Sc2NbCo5B2", "space_group": "P4/mbm", "property": "Bader charges", "method": {"name": "r²SCAN, with Bader's analysis of the density", "program": "our DFT code", "known_error": "In our tests on over 100 crystals, our DFT code's and VASP's mean charges of an element differed by 0.01 e in the median, and by about 0.3 e at most, in perchlorates, where our DFT code's match a calculation with all the electrons."}, "notes": ["Sites are numbered by element in the order of the structure's list, and are given only where an element's atoms differ by 0.05 e or more.", "A Bader charge is not an oxidation state: in a salt it's usually smaller, and in an alloy it also counts how the atoms share the space.", "Our own script averages the atoms' charges, and gives any maximum of the density on a bond between two like atoms of a non-metal or metalloid to those atoms.", "Electrons between the atoms, as in an electride, count as an atom's unless the density has a maximum there.", "The remaining notes are on the crystal's structure and ground state.", "r²SCAN puts the magnetic metals Cr, Fe and Co too low in energy beside many of their compounds, so one that has been made can seem unstable, most of all where that element is among its competing phases.", "r²SCAN can give a metal moments that are too large, or that the real one lacks, and can choose the wrong order."], "caution": "The crystal's structure or ground state is in some doubt; see the notes after the results.", "values": {"mean_charges_e": {"Sc": 1.56, "Nb": 0.92, "Co": -0.58, "B": -0.59}, "charges_of_unlike_sites_e": {"Co1": -0.31, "Co2": -0.64}, "mean_basin_volumes_Å3": {"Sc": 9.7, "Nb": 14.1, "Co": 13.3, "B": 8.7}}, "structure": {"cell": {"a": 8.892, "c": 2.966}, "sites": [["Sc", "4g", 0.1753, 0.6753, 0], ["Nb", "2a", 0, 0, 0], ["Co", "2c", 0, 0.5, 0.5], ["Co", "8j", 0.0686, 0.2255, 0.5], ["B", "4g", 0.3816, 0.8816, 0]], "relaxed_in": "r²SCAN", "starting_structure": "a calculated one from the Alexandria database"}, "ground_state": {"method": "r²SCAN", "program": "our DFT code", "energy_above_hull_meV_per_atom": 52, "magnetic_order": "ferromagnetic", "kind_of_order_is_decided_in_this_method": false}, "notes_on_the_results": {"notes": ["The remaining notes are on the crystal's structure and ground state.", "The magnetic order is undecided, since the lowest states are too close to rank with confidence."]}, "run_times": {"this_property": ["Our DFT code, r²SCAN single point with Bader charges (20 atoms, 352 k-points, spin-polarised): 93 s on 16 vCPUs (AMD EPYC)."]}}